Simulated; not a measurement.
{"formula": "La2Pt6Al", "space_group": "P-3m1", "property": "electric field gradients and quadrupole couplings", "method": {"name": "r²SCAN", "program": "dft", "known_error": "These runs use's own PAW data, which differ from the ground state's."}, "notes": ["The gradients are for atoms at rest. Vzz is the tensor's principal value of largest size. A coupling is the size of eQVzz/h, for the isotope's tabulated quadrupole moment Q (Stone, IAEA, INDC(NDS)-0833, 2021).", "Spin–orbit coupling is left out, which can move the gradients at and beside Pt. In our tests it moved some heavy elements' by next to nothing, and Bi's in Bi₂Se₃ by over half.", "We haven't compared a gradient at Pt with measurement, so the known error doesn't cover it."], "caution": "Some of these results are doubtful; see the notes after them.", "structure": {"cell": {"a": 5.727, "c": 6.023}, "sites": [["La", "2d", "1/3", "2/3", 0.166], ["Pt", "6i", 0.1709, 0.8291, 0.6916], ["Al", "1a", 0, 0, 0]], "relaxed_in": "r²SCAN", "starting_structure": "a calculated one from the Alexandria database"}, "values": {"sites": {"La": {"Vzz_1e21_V_per_m2": 2.35, "asymmetry": 0.0, "isotope": "139La", "quadrupole_coupling_size_MHz": 11.7, "highest_NQR_line_MHz": 2.51}, "Pt": {"Vzz_1e21_V_per_m2": -23.3, "asymmetry": 0.33, "Vzz_axis": "at 56° to its shortest bond (to Al)"}, "Al": {"Vzz_1e21_V_per_m2": -2.61, "asymmetry": 0.0, "isotope": "27Al", "quadrupole_coupling_size_MHz": 9.25, "highest_NQR_line_MHz": 2.78}}}, "ground_state": {"method": "r²SCAN", "program": "dft", "energy_above_hull_meV_per_atom": 15, "magnetic_order": "none"}, "notes_on_the_results": {"notes": ["By Löwdin's projections in the DFT code, Pt's d orbitals hold 9.04 electrons, and dxy + dx²−y² − (dxz + dyz)/2 − dz² is +0.05, with z along the axis of Vzz. These counts move charge from anions to cations, so they compare only between sites with like neighbours, and to about 0.03 electron. A positive imbalance makes Vzz more positive, but uneven p orbitals, which aren't counted, often outweigh it.", "The gradient at Pt is what is left of large parts that cancel.", "At La and Al, a coarser mesh of k-points may change the gradient by up to a quarter, or by 0.04 × 10²¹ V/m² where it is small."]}, "run_times": {"this_property": ["r²SCAN single point with electric field gradients (9 atoms, 14×14×14 k-mesh): 58 s on 4 vCPUs (Intel Xeon).", "r²SCAN single point with electric field gradients on a coarser k-mesh as a check (9 atoms, 1,152 k-points): 75 s on 4 vCPUs (Intel Xeon).", "r²SCAN single point (9 atoms, 600 k-points): 24 s on 4 vCPUs (AMD EPYC).", "Together these used 10 vCPU-minutes."]}}